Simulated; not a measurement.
{"formula": "Ba2InRuO6", "space_group": "P-3m1", "property": "Mössbauer parameters", "of": {"nucleus": "99Ru"}, "method": {"name": "r²SCAN", "program": "dft", "known_error": "In our tests its isomer shifts missed 11 measured ones by 0.06 mm/s on average, of a range of 1.9."}, "notes": ["The parameters are for atoms at rest. Velocities are for the γ ray of 89.4 keV. The coupling is eQVzz, for the excited level's tabulated quadrupole moment Q of +231 mb (Stone, IAEA, INDC(NDS)-0833, 2021). A site's number counts its element's sites in the structure's order.", "The hyperfine field rests on the calculated magnetic order, leaves out its orbital and dipolar parts, which can be as large, and isn't given as a value. In our tests on two oxides, with parallel spins, it was 0.9 and 2.9 times the measured one.", "The isomer shift is against Ru metal, from the density at the nucleus by a straight line that is fitted to the measured shifts of 11 sites. Four of those are complex ions, which we calculated in salts of our own choice. We haven't compared this nucleus's calculated couplings with measured ones.", "Spin–orbit coupling is left out, which can move the gradients at and beside In. In our tests it moved some heavy elements' by next to nothing, and Bi's in Bi₂Se₃ by over half.", "The gradients are those of the magnetic state, whose order, uneven filling of the orbitals or slight distortion can give a site a gradient or an asymmetry that the structure's symmetry forbids.", "The gradient at Ru depends on how its open d shell is filled, which spin–orbit coupling, left out here, can change. In our tests on four salts of Fe with nearly degenerate d orbitals, the splittings were mostly 1.6 to 3 times too large.", "The remaining notes are on the crystal's structure and ground state.", "A real form can lie above another if it is made at high pressure or temperature. DFT can also misrank two forms, as r²SCAN puts rutile above anatase, and hcp Co above bcc.", "r²SCAN can choose the wrong magnetic order, or give one to a crystal that really has none."], "caution": "The crystal's structure or ground state is in some doubt; see the notes after the results.", "structure": {"cell": {"a": 5.862, "c": 14.509}, "sites": [["Ba", "2c", 0, 0, 0.2473], ["Ba", "2d", "1/3", "2/3", 0.0946], ["Ba", "2d", "1/3", "2/3", 0.4019], ["In", "1a", 0, 0, 0], ["In", "2d", "1/3", "2/3", 0.6514], ["Ru", "1b", 0, 0, 0.5], ["Ru", "2d", "1/3", "2/3", 0.8431], ["O", "6i", 0.1561, 0.8439, 0.5778], ["O", "6i", 0.1728, 0.8272, 0.9155], ["O", "6i", 0.513, 0.487, 0.2427]], "relaxed_in": "r²SCAN", "starting_structure": "a measured one from the Crystallography Open Database"}, "values": {"sites": {"Ru1": {"isomer_shift_mm_per_s": 0.04, "quadrupole_coupling_mm_per_s": 0.0, "Vzz_1e21_V_per_m2": -0.032, "asymmetry": 0.15, "Vzz_axis": "at right angles to c", "contact_hyperfine_field_T": null}, "Ru2": {"isomer_shift_mm_per_s": 0.03, "quadrupole_coupling_mm_per_s": 0.07, "Vzz_1e21_V_per_m2": 0.9, "asymmetry": 0.14, "Vzz_axis": "along c", "contact_hyperfine_field_T": null}}, "mean_isomer_shift_mm_per_s": 0.03}, "ground_state": {"method": "r²SCAN", "program": "dft", "energy_above_hull_meV_per_atom": 29, "magnetic_order": "antiferromagnetic"}, "notes_on_the_results": {"notes": ["At Ru1 the calculation gives a contact hyperfine field of size 50.5 T.", "At Ru2 the calculation gives a contact hyperfine field of size 48.6 T.", "By Löwdin's projections, Ru1's d orbitals hold 5.92 electrons, and dxy + dx²−y² − (dxz + dyz)/2 − dz² is 0.00, with z along the axis of Vzz; Ru2's d orbitals hold 5.99 electrons, and dxy + dx²−y² − (dxz + dyz)/2 − dz² is +0.01, with z along the axis of Vzz. These counts move charge from anions to cations, so they compare only between sites with like neighbours, and to about 0.03 electron. A positive imbalance makes Vzz more positive, but uneven p orbitals, which aren't counted, often outweigh it.", "The remaining notes are on the crystal's structure and ground state.", "The crystal lies 29 meV per atom above another structure of this formula, one from Alexandria in space group Fm-3m.", "Without a U, the gap in r²SCAN of a compound with moments on an open d shell can be several times too narrow.", "The ground state leaves out spin–orbit coupling, which is strong on Ru, and can change or remove the moments, and with them the order and any gap."]}, "run_times": {"this_property": ["r²SCAN single point with electric field gradients (60 atoms, 72 k-points, spin-polarised): 2.4 min on 16 vCPUs (AMD EPYC).", "r²SCAN single point (60 atoms, 72 k-points, spin-polarised): 3.9 min on 16 vCPUs (AMD EPYC).", "Together these used 99 vCPU-minutes."]}}